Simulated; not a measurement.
{"material": "A free film of tetragonal (P4₂/nmc) Hf0.5Zr0.5O2 with (112) faces, 8 layers of cations thick, at its crystal's own lattice, with 5 × (H2O taken up) on each face of the cell", "series": ["A free film of tetragonal (P4₂/nmc) Hf0.5Zr0.5O2 with (112) faces, 8 layers of cations thick, at its crystal's own lattice, with both faces ended alike. What changes is the ending.", "A free film of a compound in the phase tetragonal (P4₂/nmc) with (112) faces, 8 layers of cations thick, at its crystal's own lattice, with 5 × (H2O taken up) on each face of the cell. What changes is the compound.", "A free film of Hf0.5Zr0.5O2 with faces that come from the fluorite cube's {110}, 8 layers of cations thick, at its crystal's own lattice, with 5 × (H2O taken up) on each face of the cell. What changes is the phase and its face.", "A free film of tetragonal (P4₂/nmc) Hf0.5Zr0.5O2 with (112) faces, 8 layers of cations thick, at its crystal's own lattice, with n × (H2O taken up) on each face of the cell. What changes is the number n."], "method": "Plane-wave PAW DFT in VASP 6.6.1, with static nuclei and a 600 eV cutoff, on a neutral periodic film of Hf8Zr8O42H20 with 14 Å of vacuum and a dipole correction. It was cut from the crystal's r²SCAN+rVV10 structure (indexed on a cell of 3.580, 3.580 and 5.181 Å at 90.0°, 90.0° and 90.0°), with a face of 5.062 × 7.243 Å at 90.0°. Hf and Zr fill alternate planes, which cross the film. Energies are on a 2×1 k-mesh that is shifted off Γ. Levels are on a 2×2 one with Γ, which can miss a band's edge, and so are HSE06's energies, as differences from r²SCAN+rVV10's. One-shot HSE06 is HSE06's energy and levels on r²SCAN+rVV10's orbitals, without self-consistency. There is no vibrational energy, substrate or electrode. The learned potential PET-MAD, with an electrostatic term of ours, relaxed 1037 arrangements of a face on 1 cut of the crystal, with the inside held, and then 58 whole films. It also relaxed 6 starts made from the forms that like films take at another thickness or strain, in a smaller cell or in a like compound, or from its own with Hf and Zr exchanged. This film comes from such a start. With steps from PET-MAD, r²SCAN+rVV10 relaxed 11 structures, and this is the lowest that keeps the phase. The others ended +0.00, -0.87, -0.87, -1.08, -1.08, -1.15, -1.19, -1.23, -1.24 and -1.25 eV from it. One that only DFT keeps may have little or no barrier against leaving its phase. No larger cell was searched, and no other phase unless this film or a like one fell into it. Every atom was free, with no symmetry. The other functionals' values are single points on that structure and on its crystal's. By our own marks, a film keeps its phase if at most a twentieth of its middle layers' bonds break, as few are new, and as vectors they lie within 0.3 Å of the crystal's on average, and keep 40% of the differences between their lengths. A bond that moves by over 1.2 Å counts as broken.", "known_errors": ["r²SCAN+rVV10's adsorption energies of water, with no vibrations, against 10 heats measured on oxides' powders: 39% off on average (our mark is 25%), and 10 are too large in size; the changes between them are 59% off (mark 50%), and 26 of 33 go the right way. This missed our marks.", "r²SCAN+rVV10's adsorption energies of water and ammonia, with no vibrations, against 6 from thermal desorption off single faces of TiO2 and MgO: 24% off on average (our mark is 25%), and 5 are too large in size; the changes between them are 40% off (mark 50%), and 6 of 6 go the right way. This met our marks.", "r²SCAN+rVV10's surface energies with water, against 7 measured on powders: 62% off on average (our mark is 25%), and 0 are too large in size; the changes between them are 92% off (mark 50%), and 13 of 17 go the right way. This missed our marks.", "The crystals' ionisation energies in HSE06, one-shot or self-consistent, against 9 from photoemission on oxides and GaN: 7% off on average (our mark is 10%), and 3 are too large in size; the changes between them are 71% off (mark 50%), and 24 of 27 go the right way. This missed our marks.", "A search with twice the effort, from another seed, found a lower form, by over 0.02 J/m², in 3 of 34 films with an ending or moved ions that keep their phase. The largest gain was 0.09 J/m², or 8% of their mean surface energy.", "The records give the forms so found, but a film with no such start may have missed as much.", "With hydrogen on the faces, the levels depend on which of several nearly tied arrangements is lowest. In 33 of our first 94 watered films with several forms, those within 0.1 eV of each other differed by over 0.5 eV in the vacuum's step, and by up to 1.9 eV, or 30% of an ionisation energy.", "In PBEsol, Quantum ESPRESSO's energies for each area differ from VASP's by 1.1% on average, in 82 of our bare films.", "On average over the 306 of our bare Hf0.5Zr0.5O2 films that had both, one-shot HSE06 differs from self-consistent HSE06 by 0.2% in the energy for each area, +0.05 eV (+0.6%) in the ionisation energy and +0.13 eV (+2.4%) in the gap."], "doubts": ["Some of these results are doubtful; see the notes after them."], "thickness_at_the_crystal's_density_nm": 1.45, "r²SCAN+rVV10_phase": "Of the 96 bonds that its middle has as cut, it has broken 4, and it has made 0 new. As vectors they lie 0.19 Å from the crystal's, and have 120% of the differences between their lengths. The coordination there is 6.3. So it keeps its phase. It is only metastable, as another film that was found lies 1.25 eV a cell (78 meV per cation) lower in r²SCAN+rVV10, at the same lattice. Of the 96 bonds that that one's middle has as cut, it has broken 12, and it has made 0 new. As vectors they lie 0.51 Å from the crystal's, and have 123% of the differences between their lengths. The coordination there is 6.8. So it has left its phase, as it was cut. Of the compound's crystals that we calculated, each turned and strained to fit, the nearest to its middle is polar orthorhombic (Pca2₁), with the atoms a root-mean-square 0.06 Å off, and the next is tetragonal (P4₂/nmc), at 0.38 Å.", "energies": {"about": "The film's energy over that of its crystal and the gases, for the area of its two faces, so it's their mean. The cell takes up 10 H2O, as free molecules at 0 K.", "surface_energy_J_per_m2": {"r²SCAN+rVV10": -0.873, "r²SCAN": -0.824, "PBEsol": -0.874, "LDA": -1.445, "one-shot HSE06": -0.566}, "the_compound's_usual_phase": "monoclinic (P2₁/c)", "the_film's_energy_over_that_phase's_crystal_and_the_gases_meV_per_cation": {"r²SCAN+rVV10": -155.0, "r²SCAN": -121.6, "PBEsol": -143.5, "LDA": -328.9, "one-shot HSE06": -36.0}, "its_own_crystal's_part_of_that_meV_per_cation": {"r²SCAN+rVV10": 94.9, "r²SCAN": 114.1, "PBEsol": 106.6, "LDA": 84.7, "one-shot HSE06": 125.9}, "coverage": "13.64 × (H2O taken up) per nm²", "energy_of_the_change_from_the_bare_film_eV": {"for": "each (H2O taken up)", "r²SCAN+rVV10": -1.212, "r²SCAN": -1.075, "PBEsol": -1.049, "LDA": -1.41, "one-shot HSE06": -0.896, "methods_agree_on_the_sign": "yes"}}, "r²SCAN+rVV10_stress": {"about": "The film's stress beyond its crystal's, as the mean of its two faces. It's positive where a face would shrink, and x is along the cell's first axis.", "surface_stress_N_per_m": {"xx": -0.68, "yy": -0.95, "xy": -0.6}}, "levels_eV": {"the_top's_vacuum_over_the_bottom's": {"r²SCAN+rVV10": -0.45, "r²SCAN": -0.45, "PBEsol": -0.45, "LDA": -0.46}, "about_the_edges": "Against the vacuum beside each face. The film's own edges are its last filled and first empty levels, wherever in the film they lie. The crystal's edges are those of the bulk, placed by the mean potential at the middle layers' cations, so they leave out surface states and confinement.", "the_film's_own_edges": {"r²SCAN+rVV10": {"top": {"ionisation_energy": 5.97, "electron_affinity": 1.13}, "bottom": {"ionisation_energy": 6.42, "electron_affinity": 1.58}, "gap": 4.84}, "one-shot HSE06": {"top": {"ionisation_energy": 6.7, "electron_affinity": 0.94}, "bottom": {"ionisation_energy": 7.16, "electron_affinity": 1.4}, "gap": 5.76}}, "the_crystal's_edges": {"r²SCAN+rVV10": {"top": {"ionisation_energy": 5.99, "electron_affinity": 1.17}, "bottom": {"ionisation_energy": 6.44, "electron_affinity": 1.63}, "gap": 4.82}, "one-shot HSE06": {"top": {"ionisation_energy": 6.7, "electron_affinity": 0.66}, "bottom": {"ionisation_energy": 7.15, "electron_affinity": 1.11}, "gap": 6.04}}}, "r²SCAN+rVV10_structure": {"about": "Coordinations are Hoppe's effective ones, with their weighted bond lengths. An anion's charge is Bader's, with its hydrogens'. A face's anions are those down to 1.2 Å under its outer layer of cations.", "space_group_within_0.05_A": "P1", "its_cut_leaves_two_like_faces": true, "the_crystal": {"coordination": 6.7, "bond_A": 2.15, "bader_charge_e": 2.68, "anions": ["8 O on 4 cations at 2.22 Å, -1.34 e"]}, "layers_of_cations_from_the_top": {"coordination": [6.4, 6.1, 6.2, 6.5, 6.3, 6.3, 6.1, 6.4], "bond_A": [2.132, 2.121, 2.122, 2.143, 2.133, 2.128, 2.117, 2.123], "bader_charge_e": [2.7, 2.67, 2.67, 2.68, 2.68, 2.68, 2.67, 2.7]}, "spacings_between_them_A": [1.782, 1.905, 1.761, 1.885, 1.772, 1.925, 1.748], "their_changes_from_the_crystal's_percent": [-1.6, 5.3, -2.7, 4.1, -2.1, 6.3, -3.5], "each_face's_anions_and_any_foreign_ones_inside": {"top": ["2 O on 3 cations at 2.08 Å, -1.30 e", "2 OH on 1 cation at 2.15 Å, -0.69 e", "1 OH on 2 cations at 2.20 Å, -0.70 e", "1 OH on 3 cations at 2.32 Å, -0.70 e", "1 OH2 on 0 cations, -0.00 e", "2 OH2 on 1 cation at 2.43 Å, -0.02 e"], "bottom": ["2 O on 3 cations at 2.07 Å, -1.30 e", "2 OH on 1 cation at 2.13 Å, -0.69 e", "1 OH on 2 cations at 2.16 Å, -0.70 e", "1 OH on 3 cations at 2.33 Å, -0.69 e", "2 OH2 on 0 cations, -0.02 e", "1 OH2 on 1 cation at 2.34 Å, -0.02 e"]}, "cell_A": [[5.062, 0.0, 0.0], [0.0, 7.243, 0.0], [0.0, 0.0, 34.1]], "fractional_positions": {"H": "0.5788 0.0744 0.7946; 0.7778 0.2070 0.7755; 0.0821 0.9465 0.7681; 0.2130 0.3747 0.7563; 0.7310 0.8501 0.7535; 0.2462 0.0862 0.7438; 0.7820 0.5454 0.7413; 0.5874 0.3757 0.7354; 0.6236 0.1032 0.7140; 0.4880 0.7073 0.7119; 0.9823 0.1672 0.2807; 0.8667 0.7898 0.2800; 0.9066 0.5078 0.2606; 0.6994 0.3461 0.2534; 0.2416 0.7760 0.2487; 0.2773 0.4875 0.2409; 0.7143 0.0424 0.2375; 0.3945 0.9137 0.2226; 0.7287 0.6919 0.2177; 0.9327 0.8450 0.2098", "O": "0.7640 0.0880 0.7889; 0.2163 0.9506 0.7479; 0.7801 0.4061 0.7396; 0.2891 0.3039 0.7352; 0.7767 0.7602 0.7337; 0.7593 0.0988 0.6942; 0.3513 0.6721 0.6927; 0.2374 0.0673 0.6745; 0.8773 0.5759 0.6695; 0.3521 0.3659 0.6463; 0.7872 0.8732 0.6359; 0.8332 0.2793 0.6276; 0.2960 0.8183 0.6231; 0.2951 0.1270 0.5832; 0.7780 0.5949 0.5830; 0.2751 0.5416 0.5748; 0.7915 0.0554 0.5689; 0.2744 0.8451 0.5323; 0.7515 0.3499 0.5281; 0.7664 0.7895 0.5187; 0.2525 0.2950 0.5181; 0.2690 0.5987 0.4770; 0.7636 0.0875 0.4757; 0.2604 0.0299 0.4649; 0.7730 0.5422 0.4641; 0.2602 0.3322 0.4235; 0.7324 0.8368 0.4234; 0.2233 0.7654 0.4113; 0.7453 0.2849 0.4105; 0.2080 0.0744 0.3710; 0.6709 0.6031 0.3657; 0.7084 0.0136 0.3581; 0.1563 0.5106 0.3499; 0.6077 0.3091 0.3241; 0.2536 0.8130 0.3199; 0.1134 0.1960 0.3011; 0.7289 0.7901 0.2994; 0.2058 0.5619 0.2617; 0.6850 0.1295 0.2585; 0.7114 0.4846 0.2564; 0.2520 0.9100 0.2416; 0.7489 0.8123 0.2054", "Hf": "0.0182 0.8388 0.6864; 0.5170 0.0896 0.6319; 0.0076 0.3250 0.5742; 0.5037 0.5760 0.5256; 0.9953 0.8146 0.4692; 0.4847 0.0645 0.4150; 0.9431 0.2811 0.3583; 0.4631 0.5647 0.3117", "Zr": "0.0378 0.3253 0.6831; 0.5455 0.6004 0.6330; 0.0214 0.8244 0.5790; 0.5160 0.0711 0.5243; 0.0087 0.3104 0.4701; 0.5018 0.5584 0.4203; 0.9803 0.7958 0.3641; 0.4662 0.0451 0.3082"}}, "notes_on_the_results": {"doubts": ["Any faces with which it leaves its phase are passed over, so its faces needn't be those that it has at other thicknesses.", "No barrier towards the lower film was calculated, so this one may only rest on a shoulder on the way there.", "Some of its molecules are on no cation, and can turn at little cost, so its levels and the vacuum's step are those of just one of many nearly tied arrangements.", "The bare film leaves this phase, so the energy of the change from it includes that, and is only rough. "]}, "run_times": ["a crystal's r²SCAN+rVV10 relaxation in VASP, with steps from PET-MAD, 5 runs (12 to 24 atoms): 246 to 776 s each on 16 vCPUs (AMD EPYC, Intel Xeon).", "a search of the faces with the learned potential PET-MAD, 5 runs (48 to 78 atoms): 271 to 1,483 s each on 16 vCPUs (AMD EPYC, Intel Xeon).", "a film's r²SCAN+rVV10 relaxation in VASP, with steps from PET-MAD, 30 runs (48 to 78 atoms): 244 to 2,312 s each on 16 vCPUs (AMD EPYC, Intel Xeon).", "relaxations with the learned potential PET-MAD, 7 runs (48 to 78 atoms): 68 to 177 s each on 8 vCPUs (AMD EPYC, Intel Xeon).", "a film's single points in VASP, in r²SCAN+rVV10, r²SCAN, PBEsol and the LDA, with Bader's charges by critic2, 2 runs (48 to 78 atoms): 567 to 960 s each on 16 vCPUs (AMD EPYC, Intel Xeon).", "a film's one-shot HSE06 single point in VASP, after one in r²SCAN+rVV10, 2 runs (48 to 78 atoms): 950 to 1,290 s each on 16 vCPUs (Intel Xeon).", "a crystal's single points in VASP, in r²SCAN+rVV10, r²SCAN, PBEsol and the LDA, with Bader's charges by critic2 (12 atoms): 160 s on 8 vCPUs (Intel Xeon).", "a crystal's one-shot HSE06 single point in VASP, after one in r²SCAN+rVV10, 3 runs (12 atoms): 203 to 254 s each on 8 vCPUs (AMD EPYC).", "a crystal's single points in VASP, in r²SCAN+rVV10, r²SCAN, PBEsol and the LDA, with Bader's charges by critic2, 2 runs (12 atoms): 192 to 322 s each on 16 vCPUs (AMD EPYC).", "a film's HSE06 single point in VASP, after one in r²SCAN+rVV10 (48 atoms): 4,397 s on 32 vCPUs (AMD EPYC).", "a crystal's HSE06 single point in VASP, after one in r²SCAN+rVV10 (12 atoms): 899 s on 32 vCPUs (AMD EPYC).", "a molecule's r²SCAN+rVV10 relaxation in VASP, and its single points in the other functionals (3 atoms): 457 s on 16 vCPUs (AMD EPYC)."]}